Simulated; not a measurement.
{"formula": "Mn5Si", "space_group": "Amm2", "property": "magnetic ground state among collinear orders", "method": {"name": "r²SCAN", "program": "dft", "known_error": "On metals of V to Ni other than oxides and halides in our tests, it told rightly whether a magnet has a net moment or is an antiferromagnet in 82 of 96, made strong magnets' net moments 14% too large on average, and gave moments to 13 of 22 that have no magnetic order. Its competing phases and elements may have used any of our builds. Put on one zero, their energies agreed within 0.13 meV per atom in nine of ten, but about one magnetic run in fifty ended in another state."}, "notes": ["The moments are spins alone, and a site's is that within a sphere whose radius is about 0.4 of its atom's shortest bond.", "A label such as Mn5 counts that element's sites, in the structure's order.", "Moments that are too large can reverse the polarisation's sign, as they do in iron.", "In our tests r²SCAN made most magnetic metals' net moments too large, a few by over half. A weak moment can be several times too large, and even a large one may not be real.", "r²SCAN's large moments on Mn made several metals' volumes over 5% too large in our tests."], "caution": "Some of these results are doubtful; see the notes after them.", "structure": {"cell": {"a": 3.826, "b": 3.836, "c": 10.795}, "sites": [["Mn", "2a", 0, 0, 0], ["Mn", "2a", 0, 0, 0.3249], ["Mn", "2a", 0, 0, 0.6593], ["Mn", "2b", 0.5, 0, 0.499], ["Mn", "2b", 0.5, 0, 0.8277], ["Si", "2b", 0.5, 0, 0.1721]], "relaxed_in": "r²SCAN", "starting_structure": "a calculated one from the Alexandria database"}, "values": {"magnetic_order": "ferrimagnetic", "kind_of_order_is_decided_in_this_method": true, "net_moment_μB_per_formula_unit": 2.09, "magnetisation_T": 0.31, "site_moments_μB": {"Mn5": 3.12, "Mn4": -3.59, "Mn3": 3.09, "Mn2": 3.09, "Mn1": -3.57, "Si": -0.05}, "spin_polarisation_at_fermi_level_percent": -8, "list_of_orders": [{"order": "the ground state's order (spins opposed in all of the Mn1–Mn3 pairs at 2.58 Å, all of the Mn3–Mn4 pairs at 2.58 Å, none of the Mn2–Mn3 pairs at 2.62 Å and none of the Mn3–Mn5 pairs at 2.64 Å)", "energy_meV_per_magnetic_atom": -230}, {"order": "spins opposed in all of the Mn1–Mn3 pairs at 2.58 Å, all of the Mn3–Mn4 pairs at 2.58 Å, all of the Mn2–Mn3 pairs at 2.62 Å and all of the Mn3–Mn5 pairs at 2.64 Å", "energy_meV_per_magnetic_atom": -183}, {"order": "spins opposed in all of the Mn1–Mn3 pairs at 2.58 Å, all of the Mn3–Mn4 pairs at 2.58 Å, all of the Mn2–Mn3 pairs at 2.62 Å and none of the Mn3–Mn5 pairs at 2.64 Å", "energy_meV_per_magnetic_atom": -159}, {"order": "parallel spins", "energy_meV_per_magnetic_atom": 0}]}, "ground_state": {"method": "r²SCAN", "program": "dft", "energy_above_hull_meV_per_atom": 44}, "notes_on_the_results": {"notes": ["By their coarse meshes of k-points, the list's energies can be several meV off.", "The polarisation is averaged over about 0.1 eV, and is negative since it favours the minority spin.", "The crystal's relaxation moved far from the starting structure.", "The crystal's relaxation began in space group P-62m with 6 atoms in the primitive cell, and didn't keep that symmetry.", "Spins are opposed in all of the Mn1–Mn3 pairs at 2.58 Å and in all of the Mn3–Mn4 pairs at 2.58 Å.", "This is the lowest state found from 34 collinear starts. The list's distances and energies, per Mn, are from rougher runs with fewer k-points, on one structure close to the final one. With the two compared states relaxed and with the full k-points, this state lies 173 meV per Mn below parallel spins. The list leaves out further states, from −157 up."]}}